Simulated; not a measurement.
{"series": "Core levels of the products of the adsorption of AlEt3 on the bare nonpolar faces of hexagonal semiconductors", "what_changes": "the compound", "about": "These values are gathered from the members' own records, and the series may have further members that aren't given here. A pair of members is compared in the methods that have both. The methods disagree on it if two put it in opposite orders, each by more than any stated margin, and it's otherwise too close to tell if one is within that margin. Signs are counted likewise. A percentage is null where the mean size is within the margin. Agreement between methods doesn't show that they're right.", "quantities": [{"quantity": "Al 2p3/2 binding energy from the clean face's vacuum level, in eV", "methods_and_checks": ["Plane-wave PAW DFT in VASP 6.6.1, as the difference of total energies with and without a core hole, corrected on a surface for the hole's periodic images. Each functional takes the same structure, which r²SCAN+rVV10 in our DFT code relaxed, mostly from a learned potential's proposal. Each element's binding energies are tied to one measured line, so the functionals' agreement on their size shows little, and it's their changes between members that test them. The runs have a frozen core, and on our test molecules r²SCAN's 2p shifts of Al, Si, P and S were on average 6 to 7% larger than all-electron PySCF's, by up to 0.6 eV, and some metals' were off by as large a share or more. A small shift whose initial- and final-state parts nearly cancel can be off by a larger one. A member with unlike atoms of an element gives the sort that its note names. Unless the quantity names an element, that atom can be of another element from one member to the next, as the one that binds comes first. Outside metals each face has its own zero, its vacuum level, so a change of binding energy between faces includes that of their potentials, and spectra wouldn't show it as it stands. Members can differ in their site and coverage, and their own records have the known errors."], "members": [{"member": "bare AlN(10-10)", "note": "2p3/2 of Al in C4H10Al, bonded to 2 C, and to 2 N of the surface; its sort is unchecked against measurements", "r²SCAN": 78.47, "HSE06": 78.38, "PBEsol": 78.36}, {"member": "bare GaN(10-10)", "note": "2p3/2 of Al in C2H5Al, bonded to C, and to 2 N and Ga of the surface; its sort is unchecked against measurements", "r²SCAN": 79.12, "HSE06": 79.07, "PBEsol": 79.01}], "agreement": {"margin": 0.1, "all methods": {"on_each_member's_sign": {"agree": 2, "disagree": 0}, "on_each_pair's_order": {"agree": 1, "disagree": 0}}, "HSE06 against r²SCAN": {"on_each_member's_sign": {"agree": 2, "disagree": 0}, "on_each_pair's_order": {"agree": 1, "disagree": 0}, "mean_difference": -0.07, "mean_absolute_difference_as_percent_of_the_mean_size": 0.1, "mean_absolute_difference_in_changes_between_members_as_percent_of_their_mean_size": 6.2}, "PBEsol against r²SCAN": {"on_each_member's_sign": {"agree": 2, "disagree": 0}, "on_each_pair's_order": {"agree": 1, "disagree": 0}, "mean_difference": -0.11, "mean_absolute_difference_as_percent_of_the_mean_size": 0.1, "mean_absolute_difference_in_changes_between_members_as_percent_of_their_mean_size": 0.0}}}, {"quantity": "shift from free AlEt3's Al bonded to 3 C, in eV", "methods_and_checks": ["Plane-wave PAW DFT in VASP 6.6.1, as the difference of total energies with and without a core hole, corrected on a surface for the hole's periodic images. Each functional takes the same structure, which r²SCAN+rVV10 in our DFT code relaxed, mostly from a learned potential's proposal. Each element's binding energies are tied to one measured line, so the functionals' agreement on their size shows little, and it's their changes between members that test them. The runs have a frozen core, and on our test molecules r²SCAN's 2p shifts of Al, Si, P and S were on average 6 to 7% larger than all-electron PySCF's, by up to 0.6 eV, and some metals' were off by as large a share or more. A small shift whose initial- and final-state parts nearly cancel can be off by a larger one. A member with unlike atoms of an element gives the sort that its note names. Unless the quantity names an element, that atom can be of another element from one member to the next, as the one that binds comes first. Outside metals each face has its own zero, its vacuum level, so a change of binding energy between faces includes that of their potentials, and spectra wouldn't show it as it stands. Members can differ in their site and coverage, and their own records have the known errors."], "members": [{"member": "bare AlN(10-10)", "note": "2p3/2 of Al in C4H10Al, bonded to 2 C, and to 2 N of the surface; counted from free AlEt3's Al bonded to 3 C; its sort is unchecked against measurements", "r²SCAN": -0.44, "HSE06": -0.5, "PBEsol": -0.52}, {"member": "bare GaN(10-10)", "note": "2p3/2 of Al in C2H5Al, bonded to C, and to 2 N and Ga of the surface; counted from free AlEt3's Al bonded to 3 C; its sort is unchecked against measurements", "r²SCAN": 0.22, "HSE06": 0.2, "PBEsol": 0.13}], "agreement": {"margin": 0.1, "all methods": {"on_each_member's_sign": {"agree": 2, "disagree": 0}, "on_each_pair's_order": {"agree": 1, "disagree": 0}}, "HSE06 against r²SCAN": {"on_each_member's_sign": {"agree": 2, "disagree": 0}, "on_each_pair's_order": {"agree": 1, "disagree": 0}, "mean_difference": -0.04, "mean_absolute_difference_as_percent_of_the_mean_size": 12.1, "mean_absolute_difference_in_changes_between_members_as_percent_of_their_mean_size": 6.1}, "PBEsol against r²SCAN": {"on_each_member's_sign": {"agree": 2, "disagree": 0}, "on_each_pair's_order": {"agree": 1, "disagree": 0}, "mean_difference": -0.085, "mean_absolute_difference_as_percent_of_the_mean_size": 25.8, "mean_absolute_difference_in_changes_between_members_as_percent_of_their_mean_size": 1.5}}}, {"quantity": "C 1s binding energy from the clean face's vacuum level, in eV", "methods_and_checks": ["Plane-wave PAW DFT in VASP 6.6.1, as the difference of total energies with and without a core hole, corrected on a surface for the hole's periodic images. Each functional takes the same structure, which r²SCAN+rVV10 in our DFT code relaxed, mostly from a learned potential's proposal. Each element's binding energies are tied to one measured line, so the functionals' agreement on their size shows little, and it's their changes between members that test them. The runs have a frozen core, and on our test molecules r²SCAN's 2p shifts of Al, Si, P and S were on average 6 to 7% larger than all-electron PySCF's, by up to 0.6 eV, and some metals' were off by as large a share or more. A small shift whose initial- and final-state parts nearly cancel can be off by a larger one. A member with unlike atoms of an element gives the sort that its note names. Unless the quantity names an element, that atom can be of another element from one member to the next, as the one that binds comes first. Outside metals each face has its own zero, its vacuum level, so a change of binding energy between faces includes that of their potentials, and spectra wouldn't show it as it stands. Members can differ in their site and coverage, and their own records have the known errors."], "members": [{"member": "bare AlN(10-10)", "note": "1s of C in C2H5, bonded to 2 H and C, and to Al of the surface; its sort is unchecked against measurements", "r²SCAN": 288.24, "HSE06": 288.24, "PBEsol": 288.39}, {"member": "bare GaN(10-10)", "note": "1s of C in C2H5, bonded to 2 H and C, and to Ga of the surface; its sort is unchecked against measurements", "r²SCAN": 288.61, "HSE06": 288.56, "PBEsol": 288.74}], "agreement": {"margin": 0.1, "all methods": {"on_each_member's_sign": {"agree": 2, "disagree": 0}, "on_each_pair's_order": {"agree": 1, "disagree": 0}}, "HSE06 against r²SCAN": {"on_each_member's_sign": {"agree": 2, "disagree": 0}, "on_each_pair's_order": {"agree": 1, "disagree": 0}, "mean_difference": -0.025, "mean_absolute_difference_as_percent_of_the_mean_size": 0.0, "mean_absolute_difference_in_changes_between_members_as_percent_of_their_mean_size": 13.5}, "PBEsol against r²SCAN": {"on_each_member's_sign": {"agree": 2, "disagree": 0}, "on_each_pair's_order": {"agree": 1, "disagree": 0}, "mean_difference": 0.14, "mean_absolute_difference_as_percent_of_the_mean_size": 0.0, "mean_absolute_difference_in_changes_between_members_as_percent_of_their_mean_size": 5.4}}}, {"quantity": "shift from free AlEt3's C bonded to 2 H, C and Al, in eV", "methods_and_checks": ["Plane-wave PAW DFT in VASP 6.6.1, as the difference of total energies with and without a core hole, corrected on a surface for the hole's periodic images. Each functional takes the same structure, which r²SCAN+rVV10 in our DFT code relaxed, mostly from a learned potential's proposal. Each element's binding energies are tied to one measured line, so the functionals' agreement on their size shows little, and it's their changes between members that test them. The runs have a frozen core, and on our test molecules r²SCAN's 2p shifts of Al, Si, P and S were on average 6 to 7% larger than all-electron PySCF's, by up to 0.6 eV, and some metals' were off by as large a share or more. A small shift whose initial- and final-state parts nearly cancel can be off by a larger one. A member with unlike atoms of an element gives the sort that its note names. Unless the quantity names an element, that atom can be of another element from one member to the next, as the one that binds comes first. Outside metals each face has its own zero, its vacuum level, so a change of binding energy between faces includes that of their potentials, and spectra wouldn't show it as it stands. Members can differ in their site and coverage, and their own records have the known errors."], "members": [{"member": "bare AlN(10-10)", "note": "1s of C in C2H5, bonded to 2 H and C, and to Al of the surface; counted from free AlEt3's C bonded to 2 H, C and Al; its sort is unchecked against measurements", "r²SCAN": -1.12, "HSE06": -1.16, "PBEsol": -1.09}, {"member": "bare GaN(10-10)", "note": "1s of C in C2H5, bonded to 2 H and C, and to Ga of the surface; counted from free AlEt3's C bonded to 2 H, C and Al; its sort is unchecked against measurements", "r²SCAN": -0.75, "HSE06": -0.83, "PBEsol": -0.73}], "agreement": {"margin": 0.1, "all methods": {"on_each_member's_sign": {"agree": 2, "disagree": 0}, "on_each_pair's_order": {"agree": 1, "disagree": 0}}, "HSE06 against r²SCAN": {"on_each_member's_sign": {"agree": 2, "disagree": 0}, "on_each_pair's_order": {"agree": 1, "disagree": 0}, "mean_difference": -0.06, "mean_absolute_difference_as_percent_of_the_mean_size": 6.4, "mean_absolute_difference_in_changes_between_members_as_percent_of_their_mean_size": 10.8}, "PBEsol against r²SCAN": {"on_each_member's_sign": {"agree": 2, "disagree": 0}, "on_each_pair's_order": {"agree": 1, "disagree": 0}, "mean_difference": 0.025, "mean_absolute_difference_as_percent_of_the_mean_size": 2.7, "mean_absolute_difference_in_changes_between_members_as_percent_of_their_mean_size": 2.7}}}, {"quantity": "shift from free AlEt3's C bonded to 3 H and C, in eV", "methods_and_checks": ["Plane-wave PAW DFT in VASP 6.6.1, as the difference of total energies with and without a core hole, corrected on a surface for the hole's periodic images. Each functional takes the same structure, which r²SCAN+rVV10 in our DFT code relaxed, mostly from a learned potential's proposal. Each element's binding energies are tied to one measured line, so the functionals' agreement on their size shows little, and it's their changes between members that test them. The runs have a frozen core, and on our test molecules r²SCAN's 2p shifts of Al, Si, P and S were on average 6 to 7% larger than all-electron PySCF's, by up to 0.6 eV, and some metals' were off by as large a share or more. A small shift whose initial- and final-state parts nearly cancel can be off by a larger one. A member with unlike atoms of an element gives the sort that its note names. Unless the quantity names an element, that atom can be of another element from one member to the next, as the one that binds comes first. Outside metals each face has its own zero, its vacuum level, so a change of binding energy between faces includes that of their potentials, and spectra wouldn't show it as it stands. Members can differ in their site and coverage, and their own records have the known errors."], "members": [{"member": "bare AlN(10-10)", "note": "1s of C in C2H5, bonded to 3 H and C; counted from free AlEt3's C bonded to 3 H and C; its sort is unchecked against measurements", "r²SCAN": -0.69, "HSE06": -0.72, "PBEsol": -0.7}, {"member": "bare GaN(10-10)", "note": "1s of C in C2H5, bonded to 3 H and C; the mean of 1 at -1.08 and 1 at -0.85 in r²SCAN; counted from free AlEt3's C bonded to 3 H and C; its sort is unchecked against measurements", "r²SCAN": -0.97, "HSE06": -1.02, "PBEsol": -0.97}], "agreement": {"margin": 0.1, "all methods": {"on_each_member's_sign": {"agree": 2, "disagree": 0}, "on_each_pair's_order": {"agree": 1, "disagree": 0}}, "HSE06 against r²SCAN": {"on_each_member's_sign": {"agree": 2, "disagree": 0}, "on_each_pair's_order": {"agree": 1, "disagree": 0}, "mean_difference": -0.04, "mean_absolute_difference_as_percent_of_the_mean_size": 4.8, "mean_absolute_difference_in_changes_between_members_as_percent_of_their_mean_size": 7.1}, "PBEsol against r²SCAN": {"on_each_member's_sign": {"agree": 2, "disagree": 0}, "on_each_pair's_order": {"agree": 1, "disagree": 0}, "mean_difference": -0.005, "mean_absolute_difference_as_percent_of_the_mean_size": 0.6, "mean_absolute_difference_in_changes_between_members_as_percent_of_their_mean_size": 3.6}}}, {"quantity": "shift from the substrate's own line, of a surface atom that the species has changed, in eV", "methods_and_checks": ["Plane-wave PAW DFT in VASP 6.6.1, as the difference of total energies with and without a core hole, corrected on a surface for the hole's periodic images. Each functional takes the same structure, which r²SCAN+rVV10 in our DFT code relaxed, mostly from a learned potential's proposal. Each element's binding energies are tied to one measured line, so the functionals' agreement on their size shows little, and it's their changes between members that test them. The runs have a frozen core, and on our test molecules r²SCAN's 2p shifts of Al, Si, P and S were on average 6 to 7% larger than all-electron PySCF's, by up to 0.6 eV, and some metals' were off by as large a share or more. A small shift whose initial- and final-state parts nearly cancel can be off by a larger one. A member with unlike atoms of an element gives the sort that its note names. Unless the quantity names an element, that atom can be of another element from one member to the next, as the one that binds comes first. Outside metals each face has its own zero, its vacuum level, so a change of binding energy between faces includes that of their potentials, and spectra wouldn't show it as it stands. Members can differ in their site and coverage, and their own records have the known errors."], "members": [{"member": "bare AlN(10-10)", "note": "2p3/2 of surface Al bonded to 3 N, and to C of the species; the mean of 1 at -0.03 and 1 at 0.89 in r²SCAN; its sort is unchecked against measurements", "r²SCAN": 0.43, "HSE06": 0.45, "PBEsol": 0.4}, {"member": "bare GaN(10-10)", "note": "2p3/2 of surface Ga bonded to 3 N, and to C of the species; its sort is unchecked against measurements", "r²SCAN": -0.02, "HSE06": -0.02, "PBEsol": -0.03}], "agreement": {"margin": 0.1, "all methods": {"on_each_member's_sign": {"agree": 1, "disagree": 0, "too_close_to_tell": 1}, "on_each_pair's_order": {"agree": 1, "disagree": 0}}, "HSE06 against r²SCAN": {"on_each_member's_sign": {"agree": 1, "disagree": 0, "too_close_to_tell": 1}, "on_each_pair's_order": {"agree": 1, "disagree": 0}, "mean_difference": 0.01, "mean_absolute_difference_as_percent_of_the_mean_size": 4.4, "mean_absolute_difference_in_changes_between_members_as_percent_of_their_mean_size": 4.4}, "PBEsol against r²SCAN": {"on_each_member's_sign": {"agree": 1, "disagree": 0, "too_close_to_tell": 1}, "on_each_pair's_order": {"agree": 1, "disagree": 0}, "mean_difference": -0.02, "mean_absolute_difference_as_percent_of_the_mean_size": 8.9, "mean_absolute_difference_in_changes_between_members_as_percent_of_their_mean_size": 4.4}}}]}